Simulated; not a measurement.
{"formula": "K2NaYF6", "space_group": "Fm-3m", "property": "elastic stiffness", "method": {"name": "r²SCAN, from the stresses under strains of about 1% with the atoms relaxed, at 0 K", "program": "dft", "known_error": "In our tests of r²SCAN on semiconductors and insulators without moments, the bulk modulus was typically 6% from the measured one (167 crystals), and the shear modulus 4%, mostly too high (57)."}, "notes": ["The constants are the independent ones, in Voigt's notation.", "The first three moduli are a polycrystal's, as Hill's means of Reuss's and Voigt's bounds, and they give the sound speeds and the Debye temperature. The hydrostatic bulk modulus is a single crystal's, in the limit of zero pressure. The minimum conductivity is Cahill's estimate of what vibrations alone would carry in the same solid fully disordered, at high temperature, and isn't the crystal's.", "An elastically stable crystal can still have unstable vibrations.", "The remaining notes are on the crystal's structure and ground state.", "The gap of a halide in r²SCAN is typically 25 to 35% too narrow, by our tests."], "values": {"bulk_modulus_GPa": 42.1, "shear_modulus_GPa": 21.1, "young_modulus_GPa": 54.3, "poisson_ratio": 0.29, "elastically_stable": true, "elastic_constants_GPa": {"C11": 90.8, "C12": 17.7, "C44": 14.4}, "density_g_per_cm3": 3.04, "hydrostatic_bulk_modulus_GPa": 42.1, "bulk_modulus_bounds_GPa": [42.1, 42.1], "shear_modulus_bounds_GPa": [19.0, 23.3], "universal_anisotropy_index": 1.1, "bulk_over_shear_modulus": 1.99, "young_moduli_along_x_y_z_GPa": [85.0, 85.0, 85.0], "linear_compressibilities_along_x_y_z_per_TPa": [7.92, 7.92, 7.92], "longitudinal_sound_speed_km_per_s": 4.81, "transverse_sound_speed_km_per_s": 2.64, "mean_sound_speed_km_per_s": 2.94, "debye_temperature_K": 343, "minimum_lattice_thermal_conductivity_W_per_m_K": 0.86}, "structure": {"cell": {"a": 8.727}, "sites": [["K", "8c", 0.25, 0.25, 0.25], ["Na", "4a", 0, 0, 0], ["Y", "4b", 0.5, 0.5, 0.5], ["F", "24e", 0.2536, 0, 0]], "relaxed_in": "r²SCAN", "starting_structure": "a calculated one from the Materials Project"}, "ground_state": {"method": "r²SCAN", "program": "dft", "energy_above_hull_meV_per_atom": 50, "magnetic_order": "none"}, "run_times": {"this_property": ["r²SCAN relaxation in a fixed cell for the elastic constants, 3 runs (10 atoms, 5×5×5 k-mesh): from 5 s (1 step) to 15 s (5 steps) on 4 vCPUs (Intel Xeon), summing to 33 s."]}}